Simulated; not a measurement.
{"formula": "RbInMo2O8", "space_group": "P-3m1", "property": "infrared spectrum", "method": {"name": "r²SCAN, from the harmonic vibrations at Γ and the Born charges", "program": "dft", "known_error": "In our tests of r²SCAN on 200 measured infrared and Raman lines of 41 crystals, half of the frequencies were within 1.6% and nine in ten within 7%, soft ones worst, but no intensity was compared with a measurement."}, "notes": ["By symmetry, the optical modes are 4A1g + 5Eg, seen in Raman spectra alone; 5A2u + 6Eu, seen in infrared spectra alone; and A1u + A2g, seen in neither.", "Only a few kinds of bond are examined in naming a mode's motion, so it may also stretch others.", "The lines are at their harmonic, transverse frequencies, and a negative one is imaginary. Stability away from Γ wasn't calculated. Intensities are areas, averaged over directions and for a mole of the formula as it's written. A relative one has the largest as 100, and is null where symmetry forbids the line. Brackets give the direction of the field that is absorbed. Only the main shares of the kinetic energy are given.", "The remaining notes are on the crystal's structure and ground state.", "A real form can lie above another if it is made at high pressure or temperature. DFT can also misrank two forms, as r²SCAN puts rutile above anatase, and hcp Co above bcc.", "In a wide-gap oxide of Ti, V, Nb, Ta, Mo or W, the gap in r²SCAN is typically 0 to 15% below the measured edge of absorption, by our tests."], "caution": "Some of these results are doubtful; see the notes after them.", "structure": {"cell": {"a": 5.855, "c": 7.593}, "sites": [["Rb", "1a", 0, 0, 0], ["In", "1b", 0, 0, 0.5], ["Mo", "2d", "1/3", "2/3", 0.2559], ["O", "2d", "1/3", "2/3", 0.0294], ["O", "6i", 0.1667, 0.8333, 0.3292]], "relaxed_in": "r²SCAN", "starting_structure": "a calculated one from the Materials Project"}, "values": {"infrared_active_lines": 11, "strongest_line_cm-1": 845, "its_intensity_km_per_mol": 5293, "total_intensity_km_per_mol": 8013, "highest_polar_longitudinal_frequency_cm-1": 976, "lines": [{"frequency_cm-1": -16, "symmetry": "A2g", "relative_intensity": null, "raman_active": false, "kinetic_energy": "O 100%", "motion": "turns MoO₄ groups"}, {"frequency_cm-1": 51, "symmetry": "Eu (⊥ c)", "relative_intensity": 0, "raman_active": false, "kinetic_energy": "Rb 76%"}, {"frequency_cm-1": 59, "symmetry": "Eg", "relative_intensity": null, "raman_active": true, "kinetic_energy": "O 72%, Mo 28%"}, {"frequency_cm-1": 100, "symmetry": "A1u", "relative_intensity": null, "raman_active": false, "kinetic_energy": "O 100%", "motion": "turns MoO₄ groups"}, {"frequency_cm-1": 110, "symmetry": "A2u (∥ c)", "relative_intensity": 0, "raman_active": false, "kinetic_energy": "Rb 83%"}, {"frequency_cm-1": 122, "symmetry": "Eu (⊥ c)", "relative_intensity": 2, "raman_active": false, "kinetic_energy": "O 85%", "motion": "turns MoO₄ groups"}, {"frequency_cm-1": 144, "symmetry": "Eg", "relative_intensity": null, "raman_active": true, "kinetic_energy": "O 72%, Mo 28%"}, {"frequency_cm-1": 150, "symmetry": "A1g", "relative_intensity": null, "raman_active": true, "kinetic_energy": "Mo 74%, O 26%", "motion": "shifts MoO₄ groups"}, {"frequency_cm-1": 199, "symmetry": "Eu (⊥ c)", "relative_intensity": 10, "raman_active": false, "kinetic_energy": "In 61%, O 32%"}, {"frequency_cm-1": 224, "symmetry": "A2u (∥ c)", "relative_intensity": 1, "raman_active": false, "kinetic_energy": "In 67%, Mo 26%"}, {"frequency_cm-1": 291, "symmetry": "Eu (⊥ c)", "relative_intensity": 2, "raman_active": false, "kinetic_energy": "O 96%", "motion": "bends MoO₄ groups"}, {"frequency_cm-1": 318, "symmetry": "Eg", "relative_intensity": null, "raman_active": true, "kinetic_energy": "O 97%", "motion": "bends MoO₄ groups"}, {"frequency_cm-1": 335, "symmetry": "A2u (∥ c)", "relative_intensity": 5, "raman_active": false, "kinetic_energy": "O 82%", "motion": "bends MoO₄ groups"}, {"frequency_cm-1": 345, "symmetry": "A1g", "relative_intensity": null, "raman_active": true, "kinetic_energy": "O 94%", "motion": "bends MoO₄ groups"}, {"frequency_cm-1": 347, "symmetry": "Eg", "relative_intensity": null, "raman_active": true, "kinetic_energy": "O 79%, Mo 21%", "motion": "bends MoO₄ groups"}, {"frequency_cm-1": 362, "symmetry": "Eu (⊥ c)", "relative_intensity": 0, "raman_active": false, "kinetic_energy": "O 68%, Mo 26%", "motion": "bends MoO₄ groups"}, {"frequency_cm-1": 798, "symmetry": "Eg", "relative_intensity": null, "raman_active": true, "kinetic_energy": "O 80%, Mo 20%", "motion": "stretches Mo–O antisymmetrically"}, {"frequency_cm-1": 845, "symmetry": "Eu (⊥ c)", "relative_intensity": 100, "raman_active": false, "kinetic_energy": "O 82%, Mo 18%", "motion": "stretches Mo–O antisymmetrically"}, {"frequency_cm-1": 901, "symmetry": "A2u (∥ c)", "relative_intensity": 30, "raman_active": false, "kinetic_energy": "O 82%, Mo 18%", "motion": "stretches Mo–O antisymmetrically"}, {"frequency_cm-1": 955, "symmetry": "A1g", "relative_intensity": null, "raman_active": true, "kinetic_energy": "O 81%, Mo 19%", "motion": "stretches Mo–O antisymmetrically"}, {"frequency_cm-1": 976, "symmetry": "A2u (∥ c)", "relative_intensity": 0, "raman_active": false, "kinetic_energy": "O 98%", "motion": "stretches Mo–O symmetrically"}, {"frequency_cm-1": 984, "symmetry": "A1g", "relative_intensity": null, "raman_active": true, "kinetic_energy": "O 100%", "motion": "stretches Mo–O symmetrically"}]}, "ground_state": {"method": "r²SCAN", "program": "dft", "energy_above_hull_meV_per_atom": 7, "magnetic_order": "none"}, "notes_on_the_results": {"notes": ["The Born charges, as means over directions and each element's atoms, are 1.25 for Rb, 4.44 for In, 3.80 for Mo and −1.66 for O. A line's dipole needn't follow from the mean Born charges, since their principal values run from −3.80 to −0.61 for O.", "The lowest vibration at Γ, at 16i cm⁻¹, is too near zero to tell whether the crystal would distort.", "The remaining notes are on the crystal's structure and ground state.", "The crystal lies 7 meV per atom above another structure of this formula, a measured one (COD 1526668) in space group Pnma."]}, "run_times": {"this_property": ["r²SCAN DFPT Γ-point phonons, permittivity and Born charges with their ground state (12 atoms, 48 k-points, further k-points of its own for the field's response): 13 s on 16 vCPUs (AMD EPYC)."]}}